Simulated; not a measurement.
{"formula": "Sr2CuWO6", "space_group": "I4/m", "property": "electronic permittivity and Born charges", "method": {"name": "HSE06 perturbation theory, with the ions held, on the structure from r²SCAN, in its magnetic order and averaged over that order's domains", "program": "dft", "known_error": "In our tests of HSE06 on 15 magnetic insulators, beside four in which it gave no value or didn't finish, the electronic permittivity was typically 6% from the measured one, and no crystal's mean error was much over 10%, except in two compounds of Eu, whose values were 20 and 51% too high."}, "notes": ["The indices and the reflectance, at normal incidence, hold well below the gap and above the vibrations, and the polarisability is by Clausius and Mossotti's relation. A single permittivity is a mean over directions, and the single index and the reflectance follow from the mean electronic permittivity. The principal indices are listed lowest first, and the birefringence is their spread.", "Tensors have x along a and y in the plane of a and b, and a Born tensor is that of the atom at its site's listed position, with a row for each direction of the field. An element's sites are numbered in the structure's order.", "The structure's stability wasn't tested in HSE06.", "The values leave out spin–orbit coupling.", "The remaining notes are on the crystal's structure and ground state.", "r²SCAN can choose the wrong magnetic order, or give one to a crystal that really has none."], "caution": "Some of these results are doubtful; see the notes after them.", "values": {"electronic_permittivity": 4.41, "refractive_index": 2.1, "principal_refractive_indices": [2.028, 2.137, 2.137], "birefringence": 0.109, "reflectance_below_the_gap": 0.126, "electronic_polarisability_Å3_per_formula_unit": 15.8, "electronic_permittivity_tensor": [[4.57, 0, 0], [0, 4.57, 0], [0, 0, 4.11]], "born_charges_e": [{"site": "Sr", "mean": 2.57, "tensor": [[2.48, -0.06, 0], [0.06, 2.48, 0], [0, 0, 2.74]]}, {"site": "Cu", "mean": 2.71, "tensor": [[2.94, 0.19, 0], [-0.19, 2.94, 0], [0, 0, 2.25]]}, {"site": "W", "mean": 7.55, "tensor": [[7.83, -0.35, 0], [0.35, 7.83, 0], [0, 0, 6.98]]}, {"site": "O1", "mean": -2.56, "tensor": [[-1.84, -0.02, 0], [0.02, -1.84, 0], [0, 0, -3.98]]}, {"site": "O2", "mean": -2.57, "tensor": [[-3.43, -1.27, 0], [-1.42, -2.59, 0], [0, 0, -1.69]]}]}, "structure": {"cell": {"a": 5.391, "c": 8.543}, "sites": [["Sr", "4d", 0, 0.5, 0.25], ["Cu", "2a", 0, 0, 0], ["W", "2b", 0, 0, 0.5], ["O", "4e", 0, 0, 0.2753], ["O", "8h", 0.2062, 0.3, 0]], "relaxed_in": "r²SCAN", "starting_structure": "a measured one from the Crystallography Open Database"}, "ground_state": {"method": "r²SCAN", "program": "dft", "energy_above_hull_meV_per_atom": 24, "magnetic_order": "antiferromagnetic"}, "notes_on_the_results": {"notes": ["Where the gap without exact exchange is narrow or closed, as it is here, HSE06's electronic permittivity can be far off.", "The remaining notes are on the crystal's structure and ground state.", "Learned potentials relaxed some other structures of this formula and put them higher, and DFT didn't calculate them, so one may still be lower.", "Without a U, the gap in r²SCAN of a compound with moments on an open d shell can be several times too narrow."]}, "run_times": {"this_property": ["HSE06 single point (20 atoms, 32 k-points, spin-polarised): 57 s on 16 vCPUs (AMD EPYC).", "HSE06 DFPT permittivity and Born charges with their ground state (20 atoms, 32 k-points, spin-polarised): 12 min on 32 vCPUs (AMD EPYC).", "Together these used 6.7 vCPU-hours."]}}